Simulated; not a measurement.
{"formula": "Ba2CrTiO6", "space_group": "I4/mmm", "property": "Bader charges", "method": {"name": "r²SCAN+U (U = 1 eV on Cr and 1.4 eV on Ti), with Bader's analysis of the density", "program": "our DFT code", "known_error": "In our tests on over 100 crystals, our DFT code's and VASP's mean charges of an element differed by 0.01 e in the median, and by about 0.3 e at most, in perchlorates, where our DFT code's match a calculation with all the electrons."}, "notes": ["A Bader charge is not an oxidation state: in a salt it's usually smaller, and in an alloy it also counts how the atoms share the space.", "Our own script averages the atoms' charges, and gives any maximum of the density on a bond between two like atoms of a non-metal or metalloid to those atoms.", "The remaining notes are on the crystal's structure and ground state.", "r²SCAN+U can choose the wrong magnetic order, or give one to a crystal that really has none.", "With a U, an order of the d orbitals can distort a crystal far more than it really does."], "caution": "The crystal's structure or ground state is in some doubt; see the notes after the results.", "structure": {"cell": {"a": 5.572, "c": 8.002}, "sites": [["Ba", "4d", 0, 0.5, 0.25], ["Cr", "2a", 0, 0, 0], ["Ti", "2b", 0, 0, 0.5], ["O", "4e", 0, 0, 0.2544], ["O", "8h", 0.2444, 0.2444, 0]], "relaxed_in": "r²SCAN+U (U = 1 eV on Cr and 1.4 eV on Ti)", "starting_structure": "a calculated one from the Alexandria database"}, "values": {"mean_charges_e": {"Ba": 1.57, "Cr": 2.07, "Ti": 2.34, "O": -1.26}, "mean_basin_volumes_Å3": {"Ba": 19.8, "Cr": 7.0, "Ti": 7.0, "O": 11.8}}, "ground_state": {"method": "r²SCAN+U", "program": "our DFT code", "energy_above_hull_meV_per_atom": 63, "magnetic_order": "antiferromagnetic"}, "notes_on_the_results": {"notes": ["The remaining notes are on the crystal's structure and ground state.", "The crystal's structure is within 0.1 Å of space group Fm-3m.", "The crystal's relaxation began in space group Fm-3m with 10 atoms in the primitive cell, and didn't keep that symmetry.", "Against the structure on which the magnetic orders were first compared, the lowest one's relaxation strains the crystal by up to 1.1% and shifts atoms by up to 0.05 Å.", "In our tests on oxides of tetravalent or pentavalent Cr, so narrow a gap in r²SCAN with a U was typically a quarter of HSE06's. So it may be several times too narrow, though the only one that we could set against measurement was too wide."]}, "run_times": {"this_property": ["Our DFT code, r²SCAN+U single point with Bader charges (20 atoms, 392 k-points, spin-polarised): 52 s on 16 vCPUs (AMD EPYC)."]}}